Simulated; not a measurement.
{"formula": "KSmHP3O10", "space_group": "P-1", "property": "infrared spectrum", "method": {"name": "r²SCAN, from the harmonic vibrations at Γ and the Born charges", "program": "our DFT code", "known_error": "In our tests of r²SCAN on 200 measured infrared and Raman lines of 41 crystals, half of the frequencies were within 1.6% and nine in ten within 7%, soft ones worst, but no intensity was compared with a measurement; none of those tests used our PAW files with 4f in the core."}, "notes": ["By symmetry, the optical modes are 48Ag, seen in Raman spectra alone; and 45Au, seen in infrared spectra alone.", "Only a few kinds of bond are examined in naming a mode's motion, so it may also stretch others.", "The lines are at their harmonic, transverse frequencies. Stability away from Γ wasn't calculated. Intensities are areas, averaged over directions and for a mole of the formula as it's written. A relative one has the largest as 100, and is null where symmetry forbids the line. Only the main shares of the kinetic energy are given.", "The remaining notes are on the crystal's structure and ground state.", "Sm is calculated as trivalent, with its 4f electrons held in the core, so their moment and levels are left out. Its PAW file is pslibrary's, regenerated with an added f projector that was set by agreement with VASP.", "Sm's empty 4f level may really lie below the conduction band, and narrow the gap.", "The gap in r²SCAN is usually too narrow, unless a real 4f level lies inside it."], "caution": "Some of these results are doubtful; see the notes after them.", "values": {"infrared_active_lines": 45, "strongest_line_cm-1": 2796, "its_intensity_km_per_mol": 4142, "total_intensity_km_per_mol": 14446, "highest_polar_longitudinal_frequency_cm-1": 2867, "lines": [{"frequency_cm-1": 58, "symmetry": "Au", "relative_intensity": 0, "raman_active": false, "kinetic_energy": "K 90%"}, {"frequency_cm-1": 61, "symmetry": "Ag", "relative_intensity": null, "raman_active": true, "kinetic_energy": "K 69%"}, {"frequency_cm-1": 74, "symmetry": "Ag", "relative_intensity": null, "raman_active": true, "kinetic_energy": "O 41%, K 26%, Sm 20%"}, {"frequency_cm-1": 87, "symmetry": "Ag", "relative_intensity": null, "raman_active": true, "kinetic_energy": "K 45%, O 33%, P 17%"}, {"frequency_cm-1": 94, "symmetry": "Ag", "relative_intensity": null, "raman_active": true, "kinetic_energy": "O 35%, K 28%, Sm 22%"}, {"frequency_cm-1": 100, "symmetry": "Au", "relative_intensity": 0, "raman_active": false, "kinetic_energy": "O 50%, K 33%"}, {"frequency_cm-1": 103, "symmetry": "Au", "relative_intensity": 0, "raman_active": false, "kinetic_energy": "K 64%, O 24%"}, {"frequency_cm-1": 106, "symmetry": "Ag", "relative_intensity": null, "raman_active": true, "kinetic_energy": "O 42%, K 30%, Sm 16%"}, {"frequency_cm-1": 114, "symmetry": "Ag", "relative_intensity": null, "raman_active": true, "kinetic_energy": "O 35%, K 34%, Sm 16%"}, {"frequency_cm-1": 119, "symmetry": "Au", "relative_intensity": 2, "raman_active": false, "kinetic_energy": "K 36%, O 32%, Sm 25%"}, {"frequency_cm-1": 126, "symmetry": "Ag", "relative_intensity": null, "raman_active": true, "kinetic_energy": "Sm 35%, K 32%, O 23%"}, {"frequency_cm-1": 133, "symmetry": "Ag", "relative_intensity": null, "raman_active": true, "kinetic_energy": "O 53%, Sm 29%"}, {"frequency_cm-1": 138, "symmetry": "Au", "relative_intensity": 0, "raman_active": false, "kinetic_energy": "O 74%, P 20%", "motion": "turns HP₃O₁₀ groups"}, {"frequency_cm-1": 139, "symmetry": "Ag", "relative_intensity": null, "raman_active": true, "kinetic_energy": "O 57%, Sm 21%"}, {"frequency_cm-1": 144, "symmetry": "Ag", "relative_intensity": null, "raman_active": true, "kinetic_energy": "O 51%, Sm 24%, P 23%"}, {"frequency_cm-1": 146, "symmetry": "Au", "relative_intensity": 2, "raman_active": false, "kinetic_energy": "O 44%, K 34%"}, {"frequency_cm-1": 156, "symmetry": "Au", "relative_intensity": 1, "raman_active": false, "kinetic_energy": "O 63%"}, {"frequency_cm-1": 160, "symmetry": "Ag", "relative_intensity": null, "raman_active": true, "kinetic_energy": "O 58%, Sm 29%"}, {"frequency_cm-1": 166, "symmetry": "Au", "relative_intensity": 1, "raman_active": false, "kinetic_energy": "O 63%, Sm 20%, P 16%"}, {"frequency_cm-1": 175, "symmetry": "Au", "relative_intensity": 0, "raman_active": false, "kinetic_energy": "O 68%, Sm 18%"}, {"frequency_cm-1": 178, "symmetry": "Ag", "relative_intensity": null, "raman_active": true, "kinetic_energy": "O 64%, Sm 22%"}, {"frequency_cm-1": 183, "symmetry": "Ag", "relative_intensity": null, "raman_active": true, "kinetic_energy": "O 57%, Sm 23%"}, {"frequency_cm-1": 188, "symmetry": "Au", "relative_intensity": 3, "raman_active": false, "kinetic_energy": "O 67%, Sm 21%"}, {"frequency_cm-1": 190, "symmetry": "Au", "relative_intensity": 1, "raman_active": false, "kinetic_energy": "O 78%"}, {"frequency_cm-1": 195, "symmetry": "Ag", "relative_intensity": null, "raman_active": true, "kinetic_energy": "O 76%, P 16%", "motion": "bends HP₃O₁₀ groups"}, {"frequency_cm-1": 200, "symmetry": "Au", "relative_intensity": 1, "raman_active": false, "kinetic_energy": "O 79%", "motion": "bends HP₃O₁₀ groups"}, {"frequency_cm-1": 205, "symmetry": "Ag", "relative_intensity": null, "raman_active": true, "kinetic_energy": "O 83%", "motion": "bends HP₃O₁₀ groups"}, {"frequency_cm-1": 220, "symmetry": "Ag", "relative_intensity": null, "raman_active": true, "kinetic_energy": "O 87%", "motion": "bends HP₃O₁₀ groups"}, {"frequency_cm-1": 221, "symmetry": "Au", "relative_intensity": 5, "raman_active": false, "kinetic_energy": "O 65%, Sm 26%"}, {"frequency_cm-1": 225, "symmetry": "Ag", "relative_intensity": null, "raman_active": true, "kinetic_energy": "O 85%"}, {"frequency_cm-1": 240, "symmetry": "Au", "relative_intensity": 1, "raman_active": false, "kinetic_energy": "O 87%", "motion": "bends HP₃O₁₀ groups"}, {"frequency_cm-1": 252, "symmetry": "Au", "relative_intensity": 2, "raman_active": false, "kinetic_energy": "O 75%", "motion": "bends HP₃O₁₀ groups"}, {"frequency_cm-1": 253, "symmetry": "Ag", "relative_intensity": null, "raman_active": true, "kinetic_energy": "O 82%", "motion": "bends HP₃O₁₀ groups"}, {"frequency_cm-1": 278, "symmetry": "Au", "relative_intensity": 3, "raman_active": false, "kinetic_energy": "O 81%", "motion": "bends HP₃O₁₀ groups"}, {"frequency_cm-1": 288, "symmetry": "Ag", "relative_intensity": null, "raman_active": true, "kinetic_energy": "O 82%, P 17%", "motion": "bends HP₃O₁₀ groups"}, {"frequency_cm-1": 308, "symmetry": "Au", "relative_intensity": 2, "raman_active": false, "kinetic_energy": "O 86%", "motion": "bends HP₃O₁₀ groups"}, {"frequency_cm-1": 312, "symmetry": "Ag", "relative_intensity": null, "raman_active": true, "kinetic_energy": "O 88%", "motion": "bends HP₃O₁₀ groups"}, {"frequency_cm-1": 326, "symmetry": "Ag", "relative_intensity": null, "raman_active": true, "kinetic_energy": "O 90%", "motion": "bends HP₃O₁₀ groups"}, {"frequency_cm-1": 333, "symmetry": "Au", "relative_intensity": 0, "raman_active": false, "kinetic_energy": "O 90%", "motion": "bends HP₃O₁₀ groups"}, {"frequency_cm-1": 344, "symmetry": "Au", "relative_intensity": 3, "raman_active": false, "kinetic_energy": "O 90%", "motion": "bends HP₃O₁₀ groups"}, {"frequency_cm-1": 346, "symmetry": "Ag", "relative_intensity": null, "raman_active": true, "kinetic_energy": "O 90%", "motion": "bends HP₃O₁₀ groups"}, {"frequency_cm-1": 370, "symmetry": "Ag", "relative_intensity": null, "raman_active": true, "kinetic_energy": "O 85%", "motion": "bends HP₃O₁₀ groups"}, {"frequency_cm-1": 381, "symmetry": "Ag", "relative_intensity": null, "raman_active": true, "kinetic_energy": "O 84%", "motion": "bends HP₃O₁₀ groups"}, {"frequency_cm-1": 381, "symmetry": "Au", "relative_intensity": 0, "raman_active": false, "kinetic_energy": "O 83%, P 16%", "motion": "bends HP₃O₁₀ groups"}, {"frequency_cm-1": 384, "symmetry": "Au", "relative_intensity": 0, "raman_active": false, "kinetic_energy": "O 87%", "motion": "bends HP₃O₁₀ groups"}, {"frequency_cm-1": 422, "symmetry": "Au", "relative_intensity": 2, "raman_active": false, "kinetic_energy": "O 90%", "motion": "bends HP₃O₁₀ groups"}, {"frequency_cm-1": 432, "symmetry": "Ag", "relative_intensity": null, "raman_active": true, "kinetic_energy": "O 89%", "motion": "bends HP₃O₁₀ groups"}, {"frequency_cm-1": 480, "symmetry": "Au", "relative_intensity": 1, "raman_active": false, "kinetic_energy": "O 81%, P 18%", "motion": "bends HP₃O₁₀ groups"}, {"frequency_cm-1": 481, "symmetry": "Ag", "relative_intensity": null, "raman_active": true, "kinetic_energy": "O 84%", "motion": "bends HP₃O₁₀ groups"}, {"frequency_cm-1": 500, "symmetry": "Ag", "relative_intensity": null, "raman_active": true, "kinetic_energy": "O 74%, P 26%", "motion": "bends HP₃O₁₀ groups"}, {"frequency_cm-1": 503, "symmetry": "Au", "relative_intensity": 4, "raman_active": false, "kinetic_energy": "O 66%, P 33%", "motion": "bends HP₃O₁₀ groups"}, {"frequency_cm-1": 508, "symmetry": "Au", "relative_intensity": 3, "raman_active": false, "kinetic_energy": "O 79%, P 20%", "motion": "bends HP₃O₁₀ groups"}, {"frequency_cm-1": 512, "symmetry": "Ag", "relative_intensity": null, "raman_active": true, "kinetic_energy": "O 69%, P 29%", "motion": "bends HP₃O₁₀ groups"}, {"frequency_cm-1": 521, "symmetry": "Ag", "relative_intensity": null, "raman_active": true, "kinetic_energy": "O 79%, P 20%", "motion": "bends HP₃O₁₀ groups"}, {"frequency_cm-1": 522, "symmetry": "Au", "relative_intensity": 8, "raman_active": false, "kinetic_energy": "O 79%, P 21%", "motion": "bends HP₃O₁₀ groups"}, {"frequency_cm-1": 531, "symmetry": "Ag", "relative_intensity": null, "raman_active": true, "kinetic_energy": "O 68%, P 30%", "motion": "bends HP₃O₁₀ groups"}, {"frequency_cm-1": 535, "symmetry": "Au", "relative_intensity": 4, "raman_active": false, "kinetic_energy": "O 69%, P 29%", "motion": "bends HP₃O₁₀ groups"}, {"frequency_cm-1": 562, "symmetry": "Au", "relative_intensity": 1, "raman_active": false, "kinetic_energy": "O 81%, P 18%", "motion": "bends HP₃O₁₀ groups"}, {"frequency_cm-1": 564, "symmetry": "Ag", "relative_intensity": null, "raman_active": true, "kinetic_energy": "O 81%, P 18%", "motion": "bends HP₃O₁₀ groups"}, {"frequency_cm-1": 571, "symmetry": "Au", "relative_intensity": 4, "raman_active": false, "kinetic_energy": "O 70%, P 29%", "motion": "bends HP₃O₁₀ groups"}, {"frequency_cm-1": 573, "symmetry": "Ag", "relative_intensity": null, "raman_active": true, "kinetic_energy": "O 72%, P 27%", "motion": "bends HP₃O₁₀ groups"}, {"frequency_cm-1": 599, "symmetry": "Au", "relative_intensity": 0, "raman_active": false, "kinetic_energy": "O 70%, P 30%", "motion": "bends HP₃O₁₀ groups"}, {"frequency_cm-1": 604, "symmetry": "Ag", "relative_intensity": null, "raman_active": true, "kinetic_energy": "O 73%, P 26%", "motion": "bends HP₃O₁₀ groups"}, {"frequency_cm-1": 690, "symmetry": "Au", "relative_intensity": 5, "raman_active": false, "kinetic_energy": "O 57%, P 42%", "motion": "stretches P–O symmetrically"}, {"frequency_cm-1": 704, "symmetry": "Ag", "relative_intensity": null, "raman_active": true, "kinetic_energy": "O 56%, P 43%", "motion": "stretches P–O symmetrically"}, {"frequency_cm-1": 770, "symmetry": "Au", "relative_intensity": 3, "raman_active": false, "kinetic_energy": "P 53%, O 46%", "motion": "stretches P–O"}, {"frequency_cm-1": 771, "symmetry": "Ag", "relative_intensity": null, "raman_active": true, "kinetic_energy": "P 54%, O 46%", "motion": "stretches P–O"}, {"frequency_cm-1": 876, "symmetry": "Au", "relative_intensity": 6, "raman_active": false, "kinetic_energy": "H 82%, O 15%", "motion": "bends HP₃O₁₀ groups"}, {"frequency_cm-1": 887, "symmetry": "Ag", "relative_intensity": null, "raman_active": true, "kinetic_energy": "H 84%", "motion": "bends HP₃O₁₀ groups"}, {"frequency_cm-1": 909, "symmetry": "Ag", "relative_intensity": null, "raman_active": true, "kinetic_energy": "O 73%, P 17%", "motion": "stretches P–O antisymmetrically"}, {"frequency_cm-1": 910, "symmetry": "Au", "relative_intensity": 19, "raman_active": false, "kinetic_energy": "O 71%, P 17%", "motion": "stretches P–O antisymmetrically"}, {"frequency_cm-1": 955, "symmetry": "Ag", "relative_intensity": null, "raman_active": true, "kinetic_energy": "O 76%, P 23%", "motion": "stretches P–O"}, {"frequency_cm-1": 966, "symmetry": "Au", "relative_intensity": 12, "raman_active": false, "kinetic_energy": "O 77%, P 22%", "motion": "stretches P–O"}, {"frequency_cm-1": 1005, "symmetry": "Au", "relative_intensity": 11, "raman_active": false, "kinetic_energy": "O 76%, P 23%", "motion": "stretches P–O"}, {"frequency_cm-1": 1014, "symmetry": "Ag", "relative_intensity": null, "raman_active": true, "kinetic_energy": "O 86%", "motion": "stretches P–O"}, {"frequency_cm-1": 1015, "symmetry": "Au", "relative_intensity": 19, "raman_active": false, "kinetic_energy": "O 86%", "motion": "stretches P–O"}, {"frequency_cm-1": 1020, "symmetry": "Ag", "relative_intensity": null, "raman_active": true, "kinetic_energy": "O 84%, P 16%", "motion": "stretches P–O"}, {"frequency_cm-1": 1051, "symmetry": "Au", "relative_intensity": 21, "raman_active": false, "kinetic_energy": "O 68%, P 32%", "motion": "stretches P–O antisymmetrically"}, {"frequency_cm-1": 1071, "symmetry": "Ag", "relative_intensity": null, "raman_active": true, "kinetic_energy": "O 63%, P 37%", "motion": "stretches P–O antisymmetrically"}, {"frequency_cm-1": 1085, "symmetry": "Au", "relative_intensity": 20, "raman_active": false, "kinetic_energy": "O 71%, P 29%", "motion": "stretches P–O"}, {"frequency_cm-1": 1087, "symmetry": "Ag", "relative_intensity": null, "raman_active": true, "kinetic_energy": "O 69%, P 31%", "motion": "stretches P–O"}, {"frequency_cm-1": 1121, "symmetry": "Au", "relative_intensity": 7, "raman_active": false, "kinetic_energy": "O 70%, P 29%", "motion": "stretches P–O symmetrically"}, {"frequency_cm-1": 1131, "symmetry": "Ag", "relative_intensity": null, "raman_active": true, "kinetic_energy": "O 71%, P 27%", "motion": "stretches P–O symmetrically"}, {"frequency_cm-1": 1181, "symmetry": "Ag", "relative_intensity": null, "raman_active": true, "kinetic_energy": "O 55%, P 44%", "motion": "stretches P–O antisymmetrically"}, {"frequency_cm-1": 1181, "symmetry": "Au", "relative_intensity": 24, "raman_active": false, "kinetic_energy": "O 53%, P 42%", "motion": "stretches P–O antisymmetrically"}, {"frequency_cm-1": 1194, "symmetry": "Au", "relative_intensity": 18, "raman_active": false, "kinetic_energy": "O 56%, P 44%", "motion": "stretches P–O antisymmetrically"}, {"frequency_cm-1": 1214, "symmetry": "Ag", "relative_intensity": null, "raman_active": true, "kinetic_energy": "O 54%, P 42%", "motion": "stretches P–O antisymmetrically"}, {"frequency_cm-1": 1232, "symmetry": "Ag", "relative_intensity": null, "raman_active": true, "kinetic_energy": "O 54%, P 45%", "motion": "stretches P–O antisymmetrically"}, {"frequency_cm-1": 1254, "symmetry": "Au", "relative_intensity": 18, "raman_active": false, "kinetic_energy": "O 53%, P 43%", "motion": "stretches P–O antisymmetrically"}, {"frequency_cm-1": 1278, "symmetry": "Ag", "relative_intensity": null, "raman_active": true, "kinetic_energy": "H 86%", "motion": "bends HP₃O₁₀ groups"}, {"frequency_cm-1": 1279, "symmetry": "Au", "relative_intensity": 6, "raman_active": false, "kinetic_energy": "H 83%", "motion": "bends HP₃O₁₀ groups"}, {"frequency_cm-1": 2796, "symmetry": "Au", "relative_intensity": 100, "raman_active": false, "kinetic_energy": "H 93%", "motion": "stretches O–H"}, {"frequency_cm-1": 2798, "symmetry": "Ag", "relative_intensity": null, "raman_active": true, "kinetic_energy": "H 93%", "motion": "stretches O–H"}]}, "structure": {"cell": {"a": 6.961, "b": 7.729, "c": 8.563, "alpha": 73.49, "beta": 73.52, "gamma": 82.51}, "sites": [["K", "2i", 0.2076, 0.2181, 0.038], ["Sm", "2i", 0.2253, 0.1292, 0.5117], ["H", "2i", 0.3137, 0.6974, 0.0792], ["P", "2i", 0.1467, 0.5385, 0.639], ["P", "2i", 0.3286, 0.7291, 0.8152], ["P", "2i", 0.3296, 0.8082, 0.3412], ["O", "2i", 0.0421, 0.3455, 0.3358], ["O", "2i", 0.1348, 0.9277, 0.3699], ["O", "2i", 0.1345, 0.3387, 0.6759], ["O", "2i", 0.1938, 0.891, 0.7622], ["O", "2i", 0.2571, 0.6415, 0.009], ["O", "2i", 0.278, 0.6024, 0.4489], ["O", "2i", 0.2831, 0.564, 0.7514], ["O", "2i", 0.4173, 0.8003, 0.1626], ["O", "2i", 0.4498, 0.2475, 0.2427], ["O", "2i", 0.4644, 0.869, 0.426]], "relaxed_in": "r²SCAN", "starting_structure": "a calculated one from the Materials Project"}, "ground_state": {"method": "r²SCAN", "program": "our DFT code", "energy_above_hull_meV_per_atom": 0, "magnetic_order_without_4f_moments": "none"}, "notes_on_the_results": {"notes": ["The Born charges, as means over directions and each element's atoms, are 1.25 for K, 3.87 for Sm, 0.90 for H, 3.48 for P and −1.65 for O. A line's dipole needn't follow from the mean Born charges, since their principal values run from 0.31 to 2.09 for H and from −3.21 to −0.80 for O.", "A proton lies in a short hydrogen bond, which harmonic vibrations describe poorly."]}, "run_times": {"this_property": ["Our DFT code, r²SCAN DFPT Γ-point phonons, permittivity and Born charges with their ground state (32 atoms, 24 k-points): 17 min on 16 vCPUs (AMD EPYC)."]}}